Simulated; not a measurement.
{"formula": "Ta4Nb5Pd", "space_group": "P4/mmm", "property": "optical response and colour of a metal", "method": {"name": "r²SCAN", "program": "dft", "known_error": "In our tests on 21 metals, its reflectance near 633 nm missed the measured one by 4 percentage points in the median, but by 19 to 28 in copper, TiN and AuAl₂, and in an earlier test by 38 in VN."}, "notes": ["The spectrum is that of independent particles, without local fields or spin–orbit coupling. The free electrons' damping isn't calculated, but taken as 0.1 eV. The transitions between bands are smeared by 0.1 eV, and their lifetimes, which would smooth peaks and dips, are left out.", "A reflectance is a flat surface's at normal incidence, and the colour is that of its mirror reflection in daylight. They and ε are means over polarisations. The film is free-standing and has that mean ε, and the sunlight is AM1.5G. The sphere is far smaller than the wavelength, and a value for a range is a mean over photon energy.", "The lowest plasmon is taken as the first energy at which ε₁ rises through zero with an ε₂ under 2, or under 5 if that zero is sharp. The strongest peak of energy loss can lie far higher. Over 8 eV ε₁ often grazes zero, so the plasmon can be many eV wide, and another zero could have counted. Its energy hasn't been tested against measurement."], "structure": {"cell": {"a": 3.301, "c": 16.28}, "sites": [["Ta", "2g", 0, 0, 0.1005], ["Ta", "2g", 0, 0, 0.304], ["Nb", "1c", 0.5, 0.5, 0], ["Nb", "2h", 0.5, 0.5, 0.2049], ["Nb", "2h", 0.5, 0.5, 0.4012], ["Pd", "1b", 0, 0, 0.5]], "relaxed_in": "r²SCAN", "starting_structure": "a calculated one from the Alexandria database"}, "values": {"unscreened_plasma_energy_of_free_electrons_eV": 5.77, "least_unscreened_plasma_energy_over_polarisations_eV": 4.56, "polarisation_of_plasmon_and_onset": "across c", "lowest_plasmon_eV": 13.62, "interband_onset_eV": null, "reflectance_percent": {"450 nm": 49, "550 nm": 61, "633 nm": 66, "650 nm": 66}, "permittivity_at_633_nm": {"ε1": -11, "ε2": 22}, "interband_ε2": {"0.5 eV": 120, "0.75 eV": 64, "1 eV": 41, "1.25 eV": 33, "1.5 eV": 24, "2 eV": 21, "3 eV": 16, "5 eV": 16}, "plasmonic_quality_−ε1/ε2_at_633_nm": 0.49, "colour_CIELAB": {"L*": 82, "a*": 1, "b*": 11, "C*": 11}, "sunlight_absorbed_by_an_opaque_piece_percent": 32, "daylight_through_a_10_nm_film_percent": 24, "width_of_hyperbolic_range_eV": 0.0, "absorption_of_a_small_sphere_in_water_um2_per_um3": {"400 to 700 nm": 15, "700 to 1350 nm": 3.7}, "mean_interband_ε2_from_800_to_2500_nm": 51}, "ground_state": {"method": "r²SCAN", "program": "dft", "energy_above_hull_meV_per_atom": 53, "magnetic_order": "none"}, "notes_on_the_results": {"notes": ["The free electrons' plasma energy is 5.77 eV (6.3 across c and 4.6 along c). The plasmon is given for light polarised across c, where the crystal conducts best. That polarisation's ε₁ first rises through zero at 2.69 eV, but with an ε₂ of 15 that is too damped to count as a plasmon. The lowest zero that is sharp, or has little loss, is the plasmon at 13.62 eV.", "For light polarised across c, the ε₂ of the transitions between bands is already over 1 at 0.3 eV, the lowest energy that is looked at, so no onset is given. A clear window, in which it stays under 1 just above the plasmon, is looked for only where the plasmon lies under 5 eV.", "At 633 nm, depending on the polarisation, it reflects 67% across c and 64% along c, a contrast of 3 points.", "The absorption of a small sphere of it in water has no strong, clear peak between 0.5 and 5 eV, but rises to 33 μm² per μm³ by 5 eV. The sphere's plasmon needs ε₁ near −3.5 and a small ε₂.", "From 2.70 eV to 3.44 eV, ε₁ is negative for one polarisation and positive for another, and that is the widest of several such stretches. But to count as hyperbolic it has to be larger in size than ε₂ in both, and no such range is 0.05 eV wide. Within that stretch it comes nearest at 3.14 eV, where ε is 0.56 + 17i across c and −0.54 + 15i along c."]}, "run_times": {"this_property": ["r²SCAN single point with independent-particle optics (10 atoms, 324 k-points, 162-point k-mesh for the optics, 174 bands, k·p interpolation between the k-points): 91 s on 4 vCPUs (AMD EPYC)."]}}